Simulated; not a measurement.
{"material": "amorphous SiO₂/largely crystalline HfO₂ with an oxide layer of 75% Sm and 25% Ti", "family": "dipole layers between amorphous silica and largely crystalline hafnia", "design": {"dopant": "Ti", "codopant": "Sm", "share": 75}, "added_cations_1e14_per_cm2": {"Sm": 5.44, "Ti": 1.81}, "method": "Learned potentials made this structure. NEP89 quenched the two films, and PET-MAD relaxed them, and then, with every mass set to 25 u, melted the middle of the stack at 5000 K, held it at 3200 K for 4.5 ps, cooled it to 1400 K in 9 ps and then to 100 K, and relaxed it. r²SCAN in our DFT code at 500 eV (PAW, Γ point, dipole correction) then relaxed it for up to 12 steps, towards 0.12 eV/Å. Atoms tagged 0 stayed where the potentials put them, and those tagged 2 moved as one body. The undoped stacks' and crystalline oxides' values were calculated beforehand in our DFT code, with the same PAW files. A threshold shift is the vacuum step of a blank, which is the same stack with a layer of HfO₂, less this stack's. The learned potential is poor for open 4f shells, so it melted Y in place of Sm, and only the DFT relaxation tells the two apart. There Sm is trivalent, with its 4f electrons held in the core, so their levels are left out of the gap.", "check_against_measurements": "This method missed its check: for six elements, differences between mean shifts were 0.32 V off, where 0.25 was allowed and predicting no change gives 0.44. That supports a large change's direction, and not its size. The other quantities are unchecked. No measured shift was compared for Sm. Measured with Ti alone, in other stacks: about +0.25 V for 1 nm of its oxide (Maeng et al., Applied Physics Letters 96, 082905, 2010).", "limits": "There is no silicon channel, gate metal or fixed charge, and the layer was put at the interface by hand. The potentials have no explicit long-range electrostatics. PET-MAD's energies favour large dipoles more than r²SCAN's do, so it probably exaggerates differences between layers. The slab's free faces can set its gap. The melt's height is fixed by an assumed volume for each oxide, which the added thickness mostly repeats.", "note": "This is one small glass. Its step scatters from glass to glass by 0.6 to 1.2 V, depending on the layer, so only the mean of many is a prediction. A state's shares are as our DFT code divides it among the atoms, and another division would give other shares.", "caution": "Some of these results are doubtful; see the notes after them.", "zero_of_the_shifts": "The blank only adds HfO₂ to HfO₂, which should shift nothing, yet its vacuum step lies 0.26 ± 0.05 V from that of the stack with no layer, for an unknown cause. So the zero of these shifts is unsure by about that much, and those from the blank were mostly more negative than the measured ones.", "threshold_shift_of_all_cells_V": {"mean": -0.375, "standard_error": 0.073, "cells": 128, "mean_from_the_stack_with_no_layer": -0.11}, "r2SCAN": {"vacuum_step_hafnia_less_silica_eV": -2.085, "slab_gap_eV": 3.088, "highest_filled_state_shares": {"O": 0.95, "Si": 0.03, "Hf": 0.01, "Sm": 0.01, "Ti": 0.0}, "lowest_empty_state_shares": {"O": 0.18, "Si": 0.01, "Hf": 0.03, "Sm": 0.0, "Ti": 0.77}, "threshold_shift_V": 0.408, "largest_force_left_eV_per_angstrom": 0.38, "dopants": {"Sm": {"effective_coordination_number": 6.02, "oxygen_bond_angstrom": 2.363, "share_of_its_oxygens_on_Si": 0.42, "share_of_its_oxygens_on_Hf": 0.58}, "Ti": {"effective_coordination_number": 5.09, "oxygen_bond_angstrom": 1.91, "share_of_its_oxygens_on_Si": 0.45, "share_of_its_oxygens_on_Hf": 0.73}}, "Si_O_Si_bridges": 41, "oxygens_on_one_Si": 14, "O_O_bonds": 0}, "structure_from_the_learned_potentials": {"cell_angstrom": [10.5, 10.5, 29.0], "elements": "O O O O Si O O Si Si Si O O Si O O O O Si Si O O O O O Si Si O Si O O O O O Si Si Si O Si Si Si Si O O O O O O Si O O O O O O O O O O Si Si Si O O Si O O Si O O O Si O O O Hf O O Hf O O O Hf O O Hf O Hf Hf O O O O Hf Hf Hf O O O Hf Hf O O O O O O O Hf Hf Hf Hf O O Hf Hf O O O O Hf O O Hf Hf O Hf O Hf O O O Hf O O O O O O Hf O O O O O Sm O Sm Ti O O Sm O O O O Sm O Sm Sm Ti O O O O O", "tags": "010010111110011101101110100110101000000001110010011010100001000001101110212112121222212221121112211222222211111112221111121121121212121222221211111111111111111111111", "positions_angstrom": [[6.782, 2.084, 7.357], [1.802, 2.877, 14.771], [2.41, 1.189, 8.155], [6.141, 0.869, 5.118], [3.701, 7.583, 12.688], [6.708, 7.78, 6.386], [4.86, 7.796, 11.588], [0.054, 2.019, 10.758], [10.34, 4.92, 9.631], [5.615, 6.623, 10.778], [8.958, 3.45, 14.971], [4.824, 8.987, 5.238], [7.979, 6.825, 6.804], [5.275, 1.461, 12.177], [4.733, 6.246, 9.48], [7.224, 7.958, 13.12], [10.348, 5.186, 8.039], [2.527, 0.418, 9.614], [8.454, 7.337, 9.765], [9.706, 1.882, 7.76], [1.551, 1.376, 10.536], [8.786, 8.524, 10.838], [9.267, 5.99, 10.189], [5.014, 4.557, 7.554], [5.445, 0.472, 10.958], [10.426, 5.354, 6.424], [1.465, 5.712, 5.972], [9.406, 5.044, 15.242], [2.05, 9.405, 9.237], [2.702, 5.34, 8.25], [10.083, 3.364, 9.969], [10.083, 3.88, 5.867], [10.436, 2.415, 12.339], [9.359, 0.531, 8.594], [7.016, 2.098, 5.744], [4.957, 0.007, 5.846], [5.346, 5.989, 5.296], [6.513, 0.741, 8.214], [1.21, 9.049, 7.878], [5.143, 7.518, 5.906], [9.977, 2.309, 6.213], [5.85, 5.406, 11.803], [8.714, 10.126, 12.918], [4.098, 6.571, 13.983], [9.336, 6.486, 5.928], [7.905, 10.429, 8.233], [3.934, 0.167, 10.357], [2.366, 6.455, 7.123], [0.948, 1.643, 5.878], [6.908, 7.129, 10.036], [6.089, 1.26, 9.665], [7.331, 5.355, 6.993], [0.216, 4.912, 14.229], [8.602, 1.874, 5.404], [3.651, 4.193, 10.312], [1.222, 7.476, 7.668], [6.362, 3.542, 5.344], [3.753, 7.246, 6.769], [2.174, 0.802, 6.558], [7.772, 9.058, 12.077], [5.979, 4.816, 6.274], [10.334, 9.829, 8.153], [5.356, 10.391, 7.443], [4.13, 4.898, 8.871], [1.809, 9.721, 6.53], [2.612, 6.668, 11.845], [2.523, 5.116, 11.319], [3.577, 0.885, 5.738], [9.522, 0.907, 10.164], [2.787, 4.274, 12.678], [8.974, 0.161, 14.421], [8.545, 7.534, 8.124], [7.647, 5.483, 22.056], [0.332, 4.587, 19.16], [2.395, 6.602, 22.353], [2.363, 6.748, 20.236], [2.378, 1.466, 20.248], [9.397, 1.351, 22.354], [9.425, 9.393, 19.946], [7.645, 8.009, 21.864], [8.449, 6.271, 14.927], [4.145, 4.019, 23.453], [4.137, 2.762, 21.87], [5.895, 7.975, 23.816], [2.395, 1.354, 22.354], [5.685, 4.025, 19.397], [5.897, 6.601, 22.348], [4.144, 9.268, 23.451], [2.398, 5.168, 23.882], [5.821, 7.177, 16.013], [9.918, 5.167, 16.763], [0.642, 8.009, 21.866], [7.847, 8.242, 19.755], [0.907, 9.541, 15.97], [4.247, 2.798, 19.822], [5.898, 5.167, 23.876], [0.643, 2.76, 21.871], [3.922, 6.616, 18.208], [2.921, 2.386, 16.384], [5.896, 1.351, 22.352], [9.396, 2.724, 23.824], [2.393, 7.976, 23.822], [5.895, 10.415, 23.879], [2.396, 10.417, 23.88], [4.145, 0.236, 22.06], [7.645, 2.759, 21.868], [2.676, 3.992, 19.602], [6.748, 2.78, 15.499], [7.502, 2.753, 19.532], [0.756, 2.748, 19.681], [3.992, 7.966, 19.721], [2.564, 0.211, 16.268], [7.073, 9.512, 18.383], [0.645, 9.264, 23.451], [7.646, 9.264, 23.449], [9.396, 10.414, 23.881], [4.025, 1.631, 18.156], [0.803, 9.601, 17.932], [5.911, 7.233, 20.078], [5.764, 0.364, 17.754], [9.404, 6.816, 20.205], [7.646, 0.234, 22.062], [2.455, 0.188, 18.558], [2.157, 5.567, 18.457], [9.395, 7.972, 23.819], [0.542, 8.295, 19.742], [0.638, 6.937, 18.24], [7.647, 4.017, 23.449], [5.909, 1.482, 20.192], [9.395, 5.166, 23.878], [2.315, 9.282, 20.013], [0.646, 4.016, 23.455], [1.397, 1.961, 17.922], [5.894, 2.727, 23.82], [4.214, 9.531, 18.395], [0.646, 0.233, 22.061], [0.648, 5.481, 22.062], [2.394, 2.726, 23.826], [9.398, 6.6, 22.349], [4.137, 8.011, 21.866], [9.385, 2.02, 20.025], [4.145, 5.485, 22.061], [6.688, 4.524, 16.367], [1.886, 7.901, 15.667], [4.083, 8.556, 15.495], [4.773, 2.288, 15.74], [6.114, 5.731, 17.957], [0.096, 2.771, 14.097], [2.691, 4.486, 16.728], [7.771, 1.036, 14.975], [4.886, 3.467, 12.301], [10.438, 0.929, 14.643], [1.197, 5.154, 10.466], [6.264, 3.798, 13.867], [8.036, 7.085, 18.018], [7.515, 8.441, 16.277], [3.37, 8.932, 13.455], [6.456, 6.043, 14.08], [2.272, 5.33, 14.687], [9.475, 5.709, 18.461], [5.768, 9.915, 16.071], [6.534, 9.831, 11.316], [7.048, 1.958, 17.716], [8.14, 4.559, 18.937], [9.38, 9.37, 15.424]]}, "structure_after_r2SCAN": {"cell_angstrom": [10.5, 10.5, 29.0], "elements": "O O O O Si O O Si Si Si O O Si O O O O Si Si O O O O O Si Si O Si O O O O O Si Si Si O Si Si Si Si O O O O O O Si O O O O O O O O O O Si Si Si O O Si O O Si O O O Si O O O Hf O O Hf O O O Hf O O Hf O Hf Hf O O O O Hf Hf Hf O O O Hf Hf O O O O O O O Hf Hf Hf Hf O O Hf Hf O O O O Hf O O Hf Hf O Hf O Hf O O O Hf O O O O O O Hf O O O O O Sm O Sm Ti O O Sm O O O O Sm O Sm Sm Ti O O O O O", "tags": "010010111110011101101110100110101000000001110010011010100001000001101110212112121222212221121112211222222211111112221111121121121212121222221211111111111111111111111", "positions_angstrom": [[6.782, 2.084, 7.357], [1.889, 2.985, 14.656], [2.41, 1.189, 8.155], [6.141, 0.869, 5.118], [3.768, 7.64, 12.584], [6.708, 7.78, 6.386], [4.999, 7.839, 11.56], [0.127, 1.977, 10.692], [10.399, 4.897, 9.617], [5.603, 6.587, 10.729], [9.182, 3.452, 15.001], [4.824, 8.987, 5.238], [7.979, 6.825, 6.804], [5.26, 1.225, 12.231], [4.688, 6.29, 9.443], [7.407, 8.19, 13.244], [10.348, 5.186, 8.039], [2.576, 0.375, 9.588], [8.483, 7.246, 9.744], [9.706, 1.882, 7.76], [1.617, 1.312, 10.546], [8.852, 8.423, 10.798], [9.26, 5.889, 10.187], [5.014, 4.557, 7.554], [5.493, 0.386, 10.917], [10.426, 5.354, 6.424], [1.465, 5.712, 5.972], [9.626, 5.065, 14.982], [2.067, 9.377, 9.225], [2.702, 5.34, 8.25], [10.243, 3.322, 9.889], [10.083, 3.88, 5.867], [10.435, 2.389, 12.247], [9.359, 0.531, 8.594], [7.016, 2.098, 5.744], [4.957, 0.007, 5.846], [5.346, 5.989, 5.296], [6.513, 0.741, 8.214], [1.21, 9.049, 7.878], [5.143, 7.518, 5.906], [9.977, 2.309, 6.213], [5.721, 5.357, 11.752], [8.986, 10.212, 12.62], [4.21, 6.667, 13.886], [9.336, 6.486, 5.928], [7.905, 10.429, 8.233], [3.998, 0.08, 10.282], [2.366, 6.455, 7.123], [0.948, 1.643, 5.878], [6.951, 6.995, 10.039], [6.098, 1.273, 9.669], [7.331, 5.355, 6.993], [0.23, 4.878, 13.772], [8.602, 1.874, 5.404], [3.663, 4.17, 10.288], [1.222, 7.476, 7.668], [6.362, 3.542, 5.344], [3.753, 7.246, 6.769], [2.174, 0.802, 6.558], [7.921, 9.111, 11.995], [5.979, 4.816, 6.274], [10.334, 9.829, 8.153], [5.356, 10.391, 7.443], [4.13, 4.898, 8.871], [1.809, 9.721, 6.53], [2.718, 6.711, 11.74], [2.58, 5.138, 11.27], [3.577, 0.885, 5.738], [9.551, 0.894, 10.151], [2.776, 4.347, 12.655], [9.356, 0.154, 14.116], [8.545, 7.534, 8.124], [8.011, 5.434, 21.706], [0.672, 4.555, 18.769], [2.76, 6.554, 22.003], [2.734, 6.752, 19.931], [2.774, 1.448, 19.894], [9.762, 1.302, 22.004], [9.773, 9.359, 19.658], [8.009, 7.961, 21.514], [8.604, 6.258, 14.802], [4.51, 3.97, 23.103], [4.501, 2.713, 21.52], [6.26, 7.926, 23.466], [2.759, 1.305, 22.004], [6.087, 4.017, 19.187], [6.262, 6.552, 21.998], [4.509, 9.219, 23.101], [2.762, 5.12, 23.532], [6.062, 7.238, 15.816], [10.536, 5.355, 16.311], [1.007, 7.96, 21.516], [8.217, 8.19, 19.408], [1.229, 9.598, 15.626], [4.601, 2.796, 19.476], [6.263, 5.118, 23.526], [1.008, 2.711, 21.522], [4.221, 6.673, 17.884], [3.242, 2.448, 16.011], [6.261, 1.302, 22.002], [9.761, 2.675, 23.474], [2.757, 7.927, 23.472], [6.26, 10.366, 23.529], [2.761, 10.368, 23.53], [4.509, 0.188, 21.71], [8.009, 2.71, 21.518], [3.022, 3.994, 19.381], [7.012, 2.707, 15.092], [7.871, 2.786, 19.168], [1.111, 2.744, 19.344], [4.338, 7.984, 19.391], [2.916, 0.231, 15.965], [7.461, 9.495, 18.092], [1.01, 9.216, 23.101], [8.011, 9.215, 23.099], [9.761, 10.365, 23.531], [4.406, 1.719, 17.722], [1.135, 9.63, 17.605], [6.268, 7.236, 19.741], [6.16, 0.368, 17.614], [9.761, 6.75, 19.845], [8.011, 0.186, 21.712], [2.794, 0.212, 18.189], [2.514, 5.543, 18.216], [9.759, 7.924, 23.469], [0.909, 8.316, 19.419], [1.025, 6.94, 17.961], [8.012, 3.968, 23.099], [6.249, 1.421, 19.807], [9.759, 5.118, 23.528], [2.671, 9.293, 19.666], [1.011, 3.967, 23.105], [1.727, 1.962, 17.608], [6.259, 2.678, 23.47], [4.561, 9.551, 18.072], [1.011, 0.184, 21.711], [1.012, 5.432, 21.712], [2.759, 2.677, 23.476], [9.762, 6.551, 21.999], [4.502, 7.962, 21.516], [9.736, 2.026, 19.683], [4.509, 5.436, 21.711], [6.655, 4.48, 15.879], [2.069, 7.874, 15.458], [4.347, 8.668, 15.345], [4.876, 2.537, 14.897], [6.439, 5.751, 17.607], [0.239, 2.82, 13.947], [3.066, 4.479, 16.528], [8.149, 0.946, 14.779], [4.863, 3.273, 12.5], [10.789, 0.92, 14.422], [1.227, 5.228, 10.457], [6.895, 3.633, 13.389], [8.446, 7.09, 17.646], [7.823, 8.522, 15.783], [3.375, 9.005, 13.294], [6.574, 5.943, 13.895], [2.228, 5.56, 14.631], [9.868, 5.761, 18.059], [6.051, 10.137, 15.835], [6.671, 9.801, 11.196], [7.346, 2.016, 17.382], [8.535, 4.514, 18.372], [9.81, 9.288, 14.977]]}, "notes_on_the_results": {"known_limit": "Where our DFT code holds a lanthanide's 4f shell in the core, it uses pslibrary's PAW files with an added f projector. That projector was set by agreement with VASP, so a repeat in VASP isn't wholly independent. "}, "run_times": ["melt and quench of 2 cells with the learned potential PET-MAD, 64 runs (165 atoms): 2,816 to 5,030 s each on 4 vCPUs (AMD EPYC, Intel Xeon).", "r²SCAN relaxation in our DFT code, 128 runs (165 atoms): 167 to 1,316 s each on 16 vCPUs (AMD EPYC, Intel Xeon).", "HSE06 single point in our DFT code, 4 runs (165 atoms): 504 to 948 s each on 16 vCPUs (AMD EPYC, Intel Xeon)."]}